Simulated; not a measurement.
{"formula": "SrCuVTe3", "space_group": "P2_1/m", "property": "magnetic ground state among collinear orders", "method": {"name": "r²SCAN+rVV10", "program": "dft", "known_error": "On metals of V to Ni other than oxides and halides in our tests, it told rightly whether a magnet has a net moment or is an antiferromagnet in 82 of 96, made strong magnets' net moments 14% too large on average, and gave moments to 13 of 22 that have no magnetic order. Its competing phases and elements may have used any of our builds. Put on one zero, their energies agreed within 0.13 meV per atom in nine of ten, but about one magnetic run in fifty ended in another state."}, "notes": ["The moments are spins alone, and a site's is that within a sphere whose radius is about 0.4 of its atom's shortest bond.", "A label such as Te1 counts that element's sites, in the structure's order.", "The values with spin–orbit coupling rest on a further run, with no atom moved and the spins started along c. All the others leave it out.", "The polarisation is averaged over about 0.1 eV.", "Moments that are too large can reverse the polarisation's sign, as they do in iron.", "In our tests, without rVV10, r²SCAN made most magnetic metals' net moments too large, a few by over half. A weak moment can be several times too large, and even a large one may not be real."], "caution": "Some of these results are doubtful; see the notes after them.", "structure": {"cell": {"a": 8.366, "b": 4.171, "c": 9.553, "beta": 106.06}, "sites": [["Sr", "2e", 0.2076, 0.25, 0.2525], ["Cu", "2e", 0.0753, 0.25, 0.5828], ["V", "2e", 0.682, 0.25, 0.1638], ["Te", "2e", 0.106, 0.25, 0.8626], ["Te", "2e", 0.5497, 0.25, 0.8567], ["Te", "2e", 0.7513, 0.25, 0.4629]], "relaxed_in": "r²SCAN+rVV10", "starting_structure": "a calculated one from the Open Quantum Materials Database"}, "values": {"magnetic_order": "ferromagnetic", "kind_of_order_is_decided_in_this_method": true, "net_moment_μB_per_formula_unit": 2.05, "magnetisation_T": 0.15, "site_moments_μB": {"Cu": -0.07, "V": 2.24, "Te1": -0.07, "Te2": -0.1, "Te3": -0.09}, "spin_polarisation_at_fermi_level_percent": 75, "with_spin_orbit": {"sizes_of_spin_moments_μB": {"V": 2.27}, "net_spin_moment_μB_per_formula_unit": 2.16}, "without_it_on_the_same_k_points": {"sizes_of_spin_moments_μB": {"V": 2.24}, "net_spin_moment_μB_per_formula_unit": 2.06}, "list_of_orders": [{"order": "parallel spins", "energy_meV_per_magnetic_atom": 0}, {"order": "spins opposed in none of the V–V pairs at 4.17 Å, none at 4.26 Å, all at 7.19 Å and none at 7.42 Å", "energy_meV_per_magnetic_atom": 6.6}, {"order": "spins opposed in none of the V–V pairs at 4.17 Å, all at 4.26 Å, all at 7.19 Å and none at 7.42 Å", "energy_meV_per_magnetic_atom": 29}, {"order": "spins opposed in none of the V–V pairs at 4.17 Å, all at 4.26 Å, none at 7.19 Å and none at 7.42 Å", "energy_meV_per_magnetic_atom": 31}, {"order": "spins opposed in all of the V–V pairs at 4.17 Å, half at 4.26 Å, half at 7.19 Å and half at 7.42 Å", "energy_meV_per_magnetic_atom": 85}]}, "ground_state": {"method": "r²SCAN+rVV10", "program": "dft", "energy_above_hull_meV_per_atom": 69}, "notes_on_the_results": {"notes": ["By their coarse meshes of k-points, the list's energies can be several meV off.", "This is the lowest state found from 11 collinear starts. The list's distances and energies, per V, are from rougher runs with fewer k-points, on the structure relaxed from parallel spins. With the full k-points, and relaxed only where that promised a gain, the best other state lies 7.1 meV per V higher. The list leaves out further states, from +41 up.", "It isn't a half-metal: the minority spin has a gap of 1.03 eV, but the Fermi level lies 0.14 eV below it."]}}